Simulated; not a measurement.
{"formula": "FrMn2O4", "space_group": "P-1", "property": "band gap", "method": {"name": "HSE06, without phonons or spin–orbit coupling, but for the values that name the coupling", "program": "dft", "known_error": "In our tests on 44 magnetic insulators of 3d metals, HSE06 missed the measured gap, mostly an edge of absorption, by 0.7 eV on average, and was usually too wide."}, "notes": ["Whether the gap is direct is judged in the zone of the magnetic cell, which is twice as large as the crystal's primitive cell and folds its bands.", "HSE06 can hold up moments and open a false gap in a compound that is really a metal, as many with one d electron or a mixed valence are.", "That is with the moments along c, and is only an estimate, since a magnet's band edges may be other states in the two methods.", "The remaining notes are on the crystal's structure and ground state.", "Nearly all the compounds of Fr from which the hull is built are copies of like elements' compounds, so a missing competing phase is likelier than usual.", "r²SCAN+U can choose the wrong magnetic order, or give one to a crystal that really has none."], "structure": {"cell": {"a": 3.179, "b": 4.994, "c": 7.317, "alpha": 104.86, "beta": 91.6, "gamma": 93.97}, "sites": [["Fr", "1a", 0, 0, 0], ["Mn", "1f", 0.5, 0, 0.5], ["Mn", "1g", 0, 0.5, 0.5], ["O", "2i", 0.025, 0.2087, 0.6335], ["O", "2i", 0.4597, 0.7372, 0.6425]], "relaxed_in": "r²SCAN+U (U = 1.7 eV on Mn)", "starting_structure": "a guess, made by putting other elements into another crystal's structure, with its cell estimated from like compounds, by learned potentials and a fit to DFT's volumes"}, "values": {"band_gap_eV": 1.67, "gap_type": "indirect", "least_direct_gap_eV": 1.88, "band_gap_with_spin_orbit_eV": 1.67, "sizes_of_the_largest_moments_within_atomic_spheres_μB": {"Mn": 3.32}}, "ground_state": {"method": "r²SCAN+U", "program": "dft", "energy_above_hull_meV_per_atom": 112, "band_gap_eV": 0.51, "band_gap_with_spin_orbit_eV": 0.51, "magnetic_order": "antiferromagnetic"}, "notes_on_the_results": {"notes": ["Spin–orbit coupling doesn't change the gap in r²SCAN+U on this structure, and so is taken not to change HSE06's."]}, "run_times": {"this_property": ["HSE06 single point with band energies (14 atoms, 48 k-points, bands at 5 k-points, spin-polarised): 33 s on 32 vCPUs (Intel Xeon)."]}}